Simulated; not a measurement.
{"formula": "Rb2PbSnCl6", "space_group": "P2_1/c", "property": "Mössbauer parameters", "of": {"nucleus": "119Sn"}, "method": {"name": "r²SCAN+rVV10", "program": "dft", "known_error": "In our tests its isomer shifts missed 27 measured ones by 0.12 mm/s on average, and its splittings were typically a quarter off, and too large for tin(II)."}, "notes": ["The parameters are for atoms at rest. Velocities are for the γ ray of 23.87 keV. The splitting has the sign of eQVzz, for the excited level's tabulated quadrupole moment Q of −132 mb (Stone, IAEA, INDC(NDS)-0833, 2021).", "The isomer shift is against CaSnO₃ or SnO₂, from the density at the nucleus by a straight line that is fitted to the measured shifts of 27 sites. How well it ranks similar crystals hasn't been tested.", "Spin–orbit coupling is left out, which can move the gradients at and beside Pb and Sn. In our tests it moved some heavy elements' by next to nothing, and Bi's in Bi₂Se₃ by over half.", "The remaining notes are on the crystal's structure and ground state.", "Without spin–orbit coupling, the gap in r²SCAN+rVV10 of a halide of Tl or Pb is typically about 10% too narrow.", "With spin–orbit coupling a gap in r²SCAN+rVV10 is usually too narrow, so it needn't be nearer the real one than the gap without."], "structure": {"cell": {"a": 7.365, "b": 7.983, "c": 13.099, "beta": 124.07}, "sites": [["Rb", "4e", 0.28, 0.0811, 0.7503], ["Pb", "2a", 0, 0, 0], ["Sn", "2d", 0.5, 0, 0.5], ["Cl", "4e", 0.1502, 0.0271, 0.2529], ["Cl", "4e", 0.2393, 0.6923, 0.0512], ["Cl", "4e", 0.3691, 0.1971, 0.0519]], "relaxed_in": "r²SCAN+rVV10", "starting_structure": "a calculated one from the Alexandria database"}, "values": {"sites": {"Sn": {"isomer_shift_mm_per_s": 4.31, "quadrupole_splitting_mm_per_s": -0.09, "Vzz_1e21_V_per_m2": 1.02, "asymmetry": 0.75, "Vzz_axis": "at 88° to its shortest bond (to Cl)"}}}, "ground_state": {"method": "r²SCAN+rVV10", "program": "dft", "energy_above_hull_meV_per_atom": 32, "magnetic_order": "none"}, "notes_on_the_results": {"notes": ["By Löwdin's projections, Sn's valence shell holds 1.92 s and 1.34 p electrons, of which the p orbital along the axis of Vzz holds 0.44 electrons, and the two across it 0.45 each on average. These counts move charge from anions to cations, so they compare only between sites with like neighbours, and to about 0.03 electron. In our tests an imbalance of under 0.2 electron followed the gradient poorly. In a few test crystals an s electron was worth about +3.6 mm/s of shift, and a p electron −0.4."]}, "run_times": {"this_property": ["r²SCAN+rVV10 single point with electric field gradients (20 atoms, 72 k-points): 15 s on 16 vCPUs (Intel Xeon).", "r²SCAN+rVV10 single point (20 atoms, 72 k-points): 25 s on 16 vCPUs (Intel Xeon).", "Together these used 11 vCPU-minutes."]}}